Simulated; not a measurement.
{"title": "Ligand's decomposition on a metal, on bare Co(0001): first NMe₂ is adsorbed alone; and in this step it breaks at its N–C bond", "sort": "ligand's decomposition on a metal", "process": "Steps of this sort occur in chemical vapour and atomic layer deposition. These molecules and this surface are one of many combinations that were calculated for comparison, and need not be a working process.", "equation": "NMe₂* → NMe* + CH₃*", "notation": "A star marks what is bound to the surface.", "surface": "bare Co(0001), carrying the product of HNMe₂ → NMe₂* + H", "molecules": ["HNMe₂, dimethylamine"], "series": [{"series": "on several surfaces: first NMe₂ is adsorbed alone; and in this step it breaks at its N–C bond", "what_changes": "the surface", "here": "bare Co(0001)"}], "method": {"slab": "The slab was cut from the bulk crystal, with 4 atomic layers. The lowest 2 are held at the bulk's places. The cell has r²SCAN+rVV10's own lattice constants. For this record DFT relaxed all but the 32 held atoms of the slab's 73 (Co₆₄C₂H₆N), in a periodic cell of 9.85 by 9.85 Å at 120° (0.84 nm²) that is 22.5 Å high.", "dft": "Plane-wave PAW DFT in our DFT code, with a cutoff of 510 eV (around which the plane waves fade out), a 3×3 mesh of k-points shifted from Γ by 0.5 and 0.5 of a step, Gaussian smearing of 0.2 eV and a dipole correction. Structures were converged on r²SCAN+rVV10's own forces, to 0.03 eV/Å unless a doubt says otherwise, by our optimiser, in which a learned potential only chooses the next point. Each energy is then a single point with a search for lower electronic states, magnetic ones included. That search keeps the metal's magnetic order.", "search": "Paths were searched with the potential PET-OMat (PET-OMat-S 1.0, learned from PBE with spin), with D3(BJ) added. From 6 choices of reacting atoms it relaxed 203 poses with the bonds half made, tried to climb from 15 of them to saddles, and drove the bonds from 20 other starts, and found 20 paths, repeats included. The choices were of these sorts: with the ligand's C brought to a Co atom bonded to nine Co; with the ligand's C brought to a Co atom bonded to nine Co and one N. A second learned potential made 131 further searches for saddles. 3 of the lowest paths were then tried in DFT. The record gives one that runs downhill from the gas if there is one, and otherwise the lowest, preferring those without side reactions. Each saddle has a negative curvature in DFT, and was followed down on both sides. A lower path, or another reaction altogether, may exist.", "zero_point_terms": "They are harmonic, from the vibrations of 12 atoms at and around the reacting bonds, with all the others held. Each is for r²SCAN+rVV10's own states, and needn't suit a method whose value is between others."}, "known_errors": ["This sort of step hasn't been checked against measurements. Where 17 of our saddles' energies from the gas were set against experiments, mostly for small molecules on silicon and metals, r²SCAN+rVV10 was off by 0.38 eV on average (70% of their mean size), and too low in 16. On the same structures the error was 0.30 eV (55%) in rev-vdW-DF2, 0.28 eV (51%) in RPBE.", "In 97 random steps of this kind, searched with one potential, a second search with twice the tries found a path more than 0.1 eV lower, or one with no barrier, in 16, where barriers averaged 0.9 eV. Three slower ones hadn't ended, and neither search can find a mechanism that wasn't among its routes.", "On our structures, mostly of non-metals, VASP's single points repeated 133 of r²SCAN+rVV10's barriers to 0.008 eV on average (1% of their mean size), and 159 reaction energies to 0.012 eV (1%). A finer k-mesh moved such values by under 0.01 eV on average (under 1%), and by 0.17 eV at most.", "Energies are electronic ones, extrapolated to no smearing, with no zero-point, thermal or entropy terms and no spin–orbit coupling. They hold for this slab and coverage, and the slab's size wasn't varied for this case."], "reacting_bonds": {"site_and_mechanism": "with the ligand's C brought to a Co atom bonded to nine Co", "bonds_to_break": ["N66–C67"], "pairs_that_the_search_drew_together": ["C67–Co56"], "bonds_free_to_break_or_stay": ["N66–Co52", "N66–Co53"]}, "outcome": "One saddle was found on the path.", "values": [{"quantity": "barrier", "definition": "The energy of the saddle less that of the surface before the step.", "eV": {"r²SCAN+rVV10": 1.4, "rev-vdW-DF2": 1.26, "RPBE": 1.35}, "agreement": "The slab's 2 methods with dispersion span 0.14 eV, or 10% of r²SCAN+rVV10's value.", "zero_point_term_to_add_eV": {"r²SCAN+rVV10": -0.08}}, {"quantity": "reverse barrier", "definition": "The energy of the saddle less that of the path's end.", "eV": {"r²SCAN+rVV10": 1.8, "rev-vdW-DF2": 1.73, "RPBE": 1.62}, "agreement": "The slab's 2 methods with dispersion span 0.07 eV, or 4% of r²SCAN+rVV10's value.", "zero_point_term_to_add_eV": {"r²SCAN+rVV10": 0.02}}, {"quantity": "reaction energy", "definition": "The energy of the path's end less that of the surface before the step. It's negative where the step releases energy. The product is the minimum in which this path ends, and may not be the lowest.", "eV": {"r²SCAN+rVV10": -0.41, "rev-vdW-DF2": -0.46, "RPBE": -0.27}, "zero_point_term_to_add_eV": {"r²SCAN+rVV10": -0.11}}, {"quantity": "reaction energy to the lowest product found", "definition": "The same equation's energy, to the lowest product of a separate search over sites and conformers, which a learned potential proposed and DFT relaxed. No path to that product was calculated. This case's series take this value. Its route or site, before it relaxed: with the ligand's C brought to a Co atom bonded to nine Co. In it N66 is bonded to C65, Co52, Co53 and Co49; C67 is bonded to H73, H72, H71, Co60, Co56 and Co57.", "eV": {"r²SCAN+rVV10": -0.72, "rev-vdW-DF2": -0.56, "RPBE": -0.48}}], "rate_constants": {"about": "log₁₀ of rates in s⁻¹ over one saddle at one site, by harmonic transition-state theory. Each takes its method's energies, and r²SCAN+rVV10's quantum vibrations of the atoms that the zero-point terms cover, with those under 50 cm⁻¹ raised to that. The spread is that of the methods with dispersion. It isn't the whole error, since tunnelling, other paths, anharmonic motion and the other atoms' entropy are left out. None is given where a barrier is too low for the theory, or from a molecule that the method binds by under 3kT. They haven't been checked against measurements, and aren't rates of growth or etching.", "tables": [{"of": "From the surface before the step over the saddle.", "rates": [{"celsius": 100, "log10_per_second": {"r²SCAN+rVV10": -5.0, "rev-vdW-DF2": -3.2, "RPBE": -4.4}, "spread_in_decades": 1.8}, {"celsius": 200, "log10_per_second": {"r²SCAN+rVV10": -1.1, "rev-vdW-DF2": 0.3, "RPBE": -0.6}, "spread_in_decades": 1.4}, {"celsius": 300, "log10_per_second": {"r²SCAN+rVV10": 1.4, "rev-vdW-DF2": 2.6, "RPBE": 1.8}, "spread_in_decades": 1.2}, {"celsius": 400, "log10_per_second": {"r²SCAN+rVV10": 3.2, "rev-vdW-DF2": 4.2, "RPBE": 3.5}, "spread_in_decades": 1.0}]}, {"of": "Backwards from the path's end over the saddle.", "rates": [{"celsius": 100, "log10_per_second": {"r²SCAN+rVV10": -11.7, "rev-vdW-DF2": -10.7, "RPBE": -9.3}, "spread_in_decades": 1.0}, {"celsius": 200, "log10_per_second": {"r²SCAN+rVV10": -6.5, "rev-vdW-DF2": -5.6, "RPBE": -4.5}, "spread_in_decades": 0.9}, {"celsius": 300, "log10_per_second": {"r²SCAN+rVV10": -3.1, "rev-vdW-DF2": -2.4, "RPBE": -1.5}, "spread_in_decades": 0.7}, {"celsius": 400, "log10_per_second": {"r²SCAN+rVV10": -0.7, "rev-vdW-DF2": -0.1, "RPBE": 0.7}, "spread_in_decades": 0.6}]}]}, "states": {"about": "All of these are r²SCAN+rVV10's, unless a key names another method. An atom's number is its place in the cell, and a bonded neighbour is any atom within about 1.3 times the sum of the covalent radii, which at a saddle can be a mere contact. Energies count from the surface before the step, with any arriving gas far away. An imaginary wavenumber is from DFT's curvature along a direction that the optimiser's model gave, so its size is a lower limit. Atoms' moments are Hirshfeld's. A d band's centre is taken from 10 eV below the Fermi level to 5 eV above. The dipole is the whole cell's, and is positive where its positive end is on top.", "in_order": [{"state": "the surface before the step", "is": "a minimum", "energy_eV": 0.0, "lengths_Å": {"N66–C67": 1.47, "C67–Co56": 2.8, "N66–Co52": 2.0, "N66–Co53": 2.0}, "bonded_neighbours_Å": {"Co52": "N66 2.00, 9 Co at 2.45 to 2.54", "Co53": "N66 2.00, 9 Co at 2.45 to 2.54", "Co56": "9 Co at 2.38 to 2.54", "N66": "C67 1.47, C65 1.47, Co52 2.00, Co53 2.00", "C67": "H73 1.10, H72 1.10, H71 1.10, N66 1.47"}, "bader_charges_e": {"Co52": 0.18, "Co53": 0.18, "Co56": 0.04, "N66": -1.11, "C67": 0.35}, "moments_muB": {"cell": 114.84, "Co52": 1.76, "Co53": 1.76, "Co56": 1.8, "N66": 0.07, "C67": 0.0}, "work_function_eV": 4.27, "d_band_centres_from_the_fermi_level_eV": {"Co52": -1.72, "Co53": -1.72, "Co56": -1.82}, "cell's_moment_by_method_muB": {"r²SCAN+rVV10": 114.8, "rev-vdW-DF2": 106.2, "RPBE": 107.3}, "dipole_e_Å": 0.41}, {"state": "the path's start", "is": "a minimum", "energy_eV": 0.0, "lengths_Å": {"N66–C67": 1.47, "C67–Co56": 2.79, "N66–Co52": 1.99, "N66–Co53": 2.0}}, {"state": "the saddle", "is": "a saddle", "energy_eV": 1.4, "lengths_Å": {"N66–C67": 1.98, "C67–Co56": 2.19, "N66–Co52": 1.94, "N66–Co53": 1.94}, "imaginary_wavenumber_per_cm": 596, "bonded_neighbours_Å": {"Co52": "N66 1.94, 9 Co at 2.42 to 2.56", "Co53": "N66 1.94, 9 Co at 2.42 to 2.56", "Co56": "N66 2.00, C67 2.19, 9 Co at 2.47 to 2.53", "N66": "C65 1.47, Co53 1.94, Co52 1.94, Co56 2.00", "C67": "H73 1.08, H72 1.08, H71 1.10, Co56 2.19"}, "bader_charges_e": {"Co52": 0.18, "Co53": 0.18, "Co56": 0.24, "N66": -1.05, "C67": -0.09}, "moments_muB": {"cell": 114.53, "Co52": 1.72, "Co53": 1.72, "Co56": 1.65, "N66": 0.08, "C67": -0.1}, "work_function_eV": 4.21, "dipole_e_Å": 0.44}, {"state": "the path's end", "is": "a minimum", "energy_eV": -0.41, "lengths_Å": {"N66–C67": 2.98, "C67–Co56": 2.23, "N66–Co52": 1.83, "N66–Co53": 1.85}, "bonded_neighbours_Å": {"Co52": "N66 1.83, 9 Co at 2.41 to 2.57", "Co53": "N66 1.85, 9 Co at 2.40 to 2.57", "Co56": "N66 1.96, C67 2.23, 9 Co at 2.48 to 2.56", "N66": "C65 1.45, Co52 1.83, Co53 1.85, Co56 1.96", "C67": "H72 1.10, H73 1.11, H71 1.11, Co60 2.09, Co56 2.23, Co57 2.24"}, "bader_charges_e": {"Co52": 0.18, "Co53": 0.19, "Co56": 0.33, "N66": -1.15, "C67": -0.46}, "moments_muB": {"cell": 114.59, "Co52": 1.59, "Co53": 1.66, "Co56": 1.72, "N66": 0.08, "C67": 0.01}, "work_function_eV": 4.3, "dipole_e_Å": 0.4, "other_bonds_since_the_reactants": "Co56–N66, Co57–C67 and Co60–C67 formed"}]}, "structures": {"about": "Positions in Å of the reacting groups and the atoms that hold them, with the vacuum along +z. The slab is periodic in its plane, so two bonded atoms may be printed a cell apart. The minima and saddles are r²SCAN+rVV10's.", "the path's start": "Co52 -2.48 7.13 12.15; Co53 -1.25 9.25 12.15; Co56 0.06 7.08 11.98; Co57 1.23 9.26 11.97; Co60 2.48 7.11 11.97; C65 -2.84 8.74 14.61; N66 -1.83 8.16 13.72; C67 -0.81 7.56 14.59; H71 0.02 7.09 14.02; H72 -1.24 6.78 15.22; H73 -0.34 8.32 15.23", "the saddle": "Co52 -2.49 7.07 12.06; Co53 -1.22 9.29 12.06; Co56 0.01 7.10 12.20; Co57 1.25 9.27 11.96; Co60 2.47 7.12 11.95; C65 -2.05 8.29 14.65; N66 -1.37 7.90 13.41; C67 0.12 7.05 14.39; H71 1.02 6.53 14.03; H72 -0.51 6.36 14.93; H73 0.40 7.94 14.93", "the path's end": "Co52 -2.51 7.06 12.03; Co53 -1.26 9.32 12.04; Co56 0.01 7.10 12.21; Co57 1.26 9.25 12.06; Co60 2.49 7.10 12.03; C65 -1.61 8.00 14.69; N66 -1.44 7.92 13.25; C67 1.50 7.78 13.73; H71 2.49 7.40 14.06; H72 0.76 7.20 14.28; H73 1.44 8.82 14.12"}, "run_times": ["search for the lowest product with the learned potential PET-OMat and D3(BJ), 2 runs (73 to 74 atoms): 97 to 158 s each on 16 vCPUs (AMD EPYC).", "first guesses at the step's saddles with the learned potential PET-OMat and D3(BJ), 2 runs (73 to 74 atoms): 136 to 138 s each on 16 vCPUs (AMD EPYC).", "relaxations with a learned potential, and not DFT, 2 runs (73 atoms): 6 to 25 s each on one shared H100.", "checks of the proposed structures with the learned potential PET-OMat and D3(BJ), 3 runs (73 to 74 atoms): 17 to 44 s each on 8 vCPUs (AMD EPYC, Intel Xeon).", "r²SCAN+rVV10 relaxation in our DFT code, with the learned potential PET-OMat choosing the steps, 8 runs (64 to 73 atoms): 479 to 1,922 s each on 16 vCPUs (AMD EPYC, Intel Xeon).", "r²SCAN+rVV10 single point in our DFT code, with a search for lower electronic states, 11 runs (64 to 73 atoms): 332 to 574 s each on 16 vCPUs (AMD EPYC, AMD EPYC 9755, Intel Xeon, Intel Xeon 6975P-C).", "r²SCAN+rVV10 relaxation of a molecule in our DFT code, with the learned potential PET-MAD choosing the steps (10 atoms): 24 s on 8 vCPUs (AMD EPYC).", "r²SCAN+rVV10 single point of a molecule in our DFT code, with a search for lower electronic states (10 atoms): 20 s on 8 vCPUs (AMD EPYC).", "search for the step's paths with the learned potential PET-OMat and D3(BJ) (73 atoms): 1,254 s on 16 vCPUs (Intel Xeon).", "searches for saddles and their ends with a learned potential, and not DFT, 3 runs (73 atoms): 5 to 78 s each on one shared H100.", "turning groups about their bonds, with no energies: 3 s on 4 vCPUs (AMD EPYC).", "r²SCAN+rVV10 search for saddles and their ends in our DFT code, with the learned potential PET-OMat choosing the steps (73 atoms): 4,587 s on 16 vCPUs (AMD EPYC).", "rev-vdW-DF2 single point in our DFT code, with a search for lower electronic states, 2 runs (73 atoms): 179 to 205 s each on 16 vCPUs (AMD EPYC, Intel Xeon).", "RPBE single point in our DFT code, with a search for lower electronic states, 2 runs (73 atoms): 196 to 252 s each on 16 vCPUs (AMD EPYC, Intel Xeon).", "rev-vdW-DF2 single points on 2 structures in our DFT code, with a search for lower electronic states (73 atoms): 316 s on 16 vCPUs (AMD EPYC).", "RPBE single points on 2 structures in our DFT code, with a search for lower electronic states (73 atoms): 470 s on 16 vCPUs (Intel Xeon).", "r²SCAN+rVV10 force constants by finite differences in our DFT code, 3 runs (73 atoms): 3,514 to 5,035 s each on 16 vCPUs (AMD EPYC, Intel Xeon)."]}